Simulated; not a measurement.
{"formula": "Na3VB6O13", "space_group": "P2_12_12_1", "property": "relaxed structure and ground state", "method": {"name": "r²SCAN+rVV10", "program": "dft", "in_general": "The crystal is relaxed with density functional theory in a plane-wave PAW code, using r²SCAN+rVV10, with spin. That is r²SCAN, a meta-GGA functional, with the nonlocal rVV10 term for dispersion forces. DFT starts from a learned potential's guess (PET-MAD or PET-OMat) where that lies near the starting structure, and from the starting structure too where the guess goes far. A few collinear magnetic orders are tried wherever a moment survives, and the relaxation keeps the starting symmetry unless such an order lowers it. All this is at 0 K, for perfectly ordered crystals, without zero-point energy, spin–orbit coupling or a Hubbard U."}, "values": {"volume_Å3_per_atom": 10.29, "density_g_per_cm3": 2.76, "formation_energy_eV_per_atom": -2.578, "cohesive_energy_eV_per_atom": 6.19, "band_gap_eV": 3.79, "least_direct_gap_eV": 3.79, "magnetic_order": "none"}, "structure": {"cell": {"a": 7.617, "b": 10.128, "c": 12.27}, "sites": [["Na", "4a", 0.1328, 0.0033, 0.0152], ["Na", "4a", 0.2346, 0.2888, 0.2662], ["Na", "4a", 0.2457, 0.7217, 0.2648], ["V", "4a", 0.0499, 0.9929, 0.7468], ["B", "4a", 0.038, 0.6297, 0.0795], ["B", "4a", 0.0379, 0.3704, 0.0781], ["B", "4a", 0.0924, 0.0008, 0.2713], ["B", "4a", 0.1917, 0.2724, 0.5069], ["B", "4a", 0.1926, 0.7273, 0.5072], ["B", "4a", 0.2332, 0.5008, 0.9434], ["O", "4a", 0.0305, 0.852, 0.813], ["O", "4a", 0.0267, 0.1175, 0.3083], ["O", "4a", 0.0443, 0.1113, 0.8391], ["O", "4a", 0.0338, 0.8834, 0.3115], ["O", "4a", 0.1007, 0.8419, 0.4986], ["O", "4a", 0.1199, 0.5002, 0.0442], ["O", "4a", 0.1075, 0.1555, 0.4929], ["O", "4a", 0.1282, 0.5111, 0.8433], ["O", "4a", 0.1513, 0.3839, 0.4474], ["O", "4a", 0.171, 0.7298, 0.0783], ["O", "4a", 0.1736, 0.2719, 0.0812], ["O", "4a", 0.1638, 0.6205, 0.4399], ["O", "4a", 0.2256, 0.0012, 0.1951]], "relaxed_in": "r²SCAN+rVV10", "starting_structure": "a measured one from the Crystallography Open Database", "before_relaxation": {"space_group": "P2_12_12_1", "cell": {"a": 7.736, "b": 10.188, "c": 12.57}, "sites": [["Na", "4a", 0.1306, 0.0018, 0.0246], ["Na", "4a", 0.2315, 0.2884, 0.2622], ["Na", "4a", 0.236, 0.721, 0.2615], ["V", "4a", 0.0479, 0.9927, 0.7483], ["B", "4a", 0.0315, 0.6298, 0.0751], ["B", "4a", 0.0324, 0.3701, 0.0746], ["B", "4a", 0.096, 0.0005, 0.2776], ["B", "4a", 0.1987, 0.2742, 0.5053], ["B", "4a", 0.1994, 0.726, 0.5051], ["B", "4a", 0.225, 0.5015, 0.9411], ["O", "4a", 0.0269, 0.8519, 0.8116], ["O", "4a", 0.0315, 0.117, 0.3147], ["O", "4a", 0.0365, 0.1083, 0.8386], ["O", "4a", 0.0358, 0.884, 0.3163], ["O", "4a", 0.108, 0.8393, 0.4981], ["O", "4a", 0.11, 0.4998, 0.0392], ["O", "4a", 0.1118, 0.1585, 0.4954], ["O", "4a", 0.124, 0.5103, 0.8428], ["O", "4a", 0.1614, 0.3841, 0.4459], ["O", "4a", 0.1652, 0.7283, 0.0754], ["O", "4a", 0.1669, 0.2728, 0.077], ["O", "4a", 0.1709, 0.6195, 0.4392], ["O", "4a", 0.2247, 0.0007, 0.2017]]}}, "measured": ["The calculation began from the structure of COD 4502270 (Fan et al., Crystal Growth & Design, 2009, doi:10.1021/cg900877h)."], "notes_on_the_results": {"notes": ["Relaxed Na₃VB₆O₁₃: space group P2_12_12_1, 92 atoms in the primitive cell, 10.29 Å³ per atom, 2.76 g/cm³", "Neighbours: Na1 has 9 O at 2.32 to 3.02 Å. Na2 has 7 O (6 at 2.32 to 2.50 and 1 at 2.87 Å) [1 more O at 3.04 Å]. Na3 has 8 O at 2.36 to 2.96 Å [1 more O at 3.31 Å]. V has 4 O (2 at 1.65, 1 at 1.76 and 1 at 1.82 Å) [VO₄ tetrahedron, uneven bonds, angles 104 to 120°]. B1, B2 and B6 have 4 O at 1.43 to 1.52 Å. B3, B4 and B5 have 3 O at 1.36 to 1.38 Å. O1 and O3 have 1 V at 1.65 Å and 3 Na (2 at 2.36 to 2.51 and 1 at 2.87 to 3.02 Å). O2, O4, O9 and O12 have 2 B at 1.36 to 1.47 Å (121 to 124° apart) and 2 Na at 2.37 to 2.61 Å. O5 and O7 have 2 B at 1.36 to 1.44 Å (127° apart) and 1 Na at 2.56 to 2.57 Å. O6 has 3 B (2 at 1.51 and 1 at 1.52 Å). O8 has 1 B at 1.47 Å, 1 V at 1.76 Å (B–O–V 160°) and 2 Na at 2.47 and 2.72 Å. O10 and O11 have 2 B at 1.36 to 1.44 Å (121 to 122° apart) and 2 Na (1 at 2.32 to 2.36 and 1 at 2.86 to 2.89 Å). O13 has 1 B at 1.38 Å, 1 V at 1.82 Å (B–O–V 117°) and 3 Na (1 at 2.32, 1 at 2.96 and 1 at 3.04 Å). The shortest Na–B distance is 2.87 Å, Na–V 3.18 Å and Na–Na 3.74 Å.", "DFT ends in this structure both from the starting structure and from a learned potential's guess.", "Formation energy: −2.578 eV per atom, from bcc Na (space group Im-3m), bcc V (space group Im-3m), α-rhombohedral B (space group R-3m) and O₂ molecules.", "Magnetism: no moments survive from a start with parallel spins.", "Band gap (r²SCAN+rVV10): 3.79 eV, direct, at Γ."]}, "run_times": {"this_calculation": ["The learned potential PET-OMat, first guess at the structure, which DFT may not use (92 atoms): 46 s on 4 vCPUs (AMD EPYC).", "r²SCAN+rVV10 single point, 3 runs (92 atoms): from 41 s to 94 s (both of those: 12 k-points, spin-polarised) on 16 vCPUs (Intel Xeon), summing to 3.2 min.", "r²SCAN+rVV10 relaxation, 2 runs (92 atoms): 27 s (8 k-points, 6 steps) and 58 s (12 k-points, 9 steps) on 16 vCPUs (Intel Xeon).", "r²SCAN+rVV10 single point with band energies, 2 runs (92 atoms, 12 k-points): 24 s (bands at 4 k-points) and 81 s (bands at 45 k-points) on 16 vCPUs (Intel Xeon).", "Together these used 1.8 vCPU-hours."]}}